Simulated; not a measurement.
{"molecule": "Zr(SH)3", "what": "How tris(sulfanyl)zirconium ionises, takes up an electron and breaks into ions, in the gas", "formula": "H3S3Zr", "ligands": {"SH": "sulfanyl"}, "about": "Each species is calculated as one molecule in vacuum, in its lowest form found. Molecules are chosen to fill series, and some have never been made.", "series": ["The ions of M(SH)3, in the gas", "The ions of ZrX3, in the gas", "The ions of Zr(SH)ₙ, in the gas", "Ions by the loss of SH from M(SH)3, in the gas", "Ions by the loss of X from ZrX3, in the gas", "Ions by the loss of SH from Zr(SH)ₙ, in the gas"], "method": {"program": "PySCF 2.15.1, with density fitting. Our own code converges most of its orbitals, by direct minimisation, moves the atoms, and does some of its sums in a faster order.", "structures": "Relaxed in ωB97X-D3(BJ) and def2-TZVP (def2-SVP on C and H past 12 atoms), with core potentials beyond Kr, and with diffuse s and p functions for an anion. Differences of its forces gave the harmonic vibrations. Hirshfeld's charges and spins rest on spherical, spin-restricted Hartree–Fock atoms in their ground configurations, with fractional fillings.", "search": "A neutral's shapes, conformers and spins were searched with the learned potential OrbMol-v2, and then with DFT. Each ion was relaxed in its likely spins, first in def2-SVP, from the neutral's structure, from forms that the potential proposed and, with up to 8 atoms, from stretched and bent ones. It's the lowest form that any start reached, even if its bonds changed. Other isomers weren't searched for, and may lie lower. For Zr(SH)2⁺, a low form with other bonds that the search had passed over was then tried in ωB97M-V. Whatever its spin, such a further form is given only if, with the shared terms, it's over 0.05 eV below the first in ωB97M-V, and below it in another functional too.", "energies": "Differences of single points on those structures, with all electrons and scalar relativity (X2C), in x2c-TZVPPall with diffuse s, p and d functions (on H, x2c-TZVPall with a diffuse s). Each electronic state is the lowest found in ωB97X-D3(BJ), and the other methods start from it. Open shells are unrestricted, and so is a singlet where that was found to lower it. The main method is ωB97M-V, whose VV10 term is added after convergence, and B2GP-PLYP is a double hybrid. Each species has the spin that is lowest in ωB97M-V, unless all three other functionals put another lower. PBE0, and r²SCAN more so, tend to spread a hole or an extra electron too widely, which makes such ions too stable. An anion counts only if it holds its electron, in ωB97M-V and at its own structure, since the energy of one that doesn't depends on the basis.", "CCSD(T)": "On BHandHLYP's determinant of the same state, in x2c-QZVPPall with diffuse s to f functions (on H, x2c-TZVPPall with diffuse s and p). The empty orbitals are cut to the natural ones with fillings over about 10⁻⁴, and MP2 adds the rest. The valence is correlated, with the outer core of groups 1 to 12 and the filled d shell of groups 13 and 14. It isn't extrapolated to a complete basis.", "shared_terms": "Every method's value includes the same spin–orbit shift, from two-component X2C with Boettger's screening, in a split-valence basis, with 30% exact and 70% non-collinear Slater exchange, whose spin part is scaled where a transition metal's spin would otherwise change. In tests that scaling itself lowered a state by up to 0.14 eV (2% of an ionisation energy), and which states had it isn't recorded. The shift can also miss much of a degenerate level's lowering, which matters most in small radicals of heavy metals. Adiabatic values and thresholds are for 0 K, with the same unscaled zero-point energies. Vertical ones have none. An affinity is positive where the anion lies below the neutral.", "neutrals_whose_search_was_refined_in_PBE0-D3(BJ)_in_dft": ["Zr(SH)3", "SH"]}, "checks_against_measurements": ["On 24 measured vertical ionisation energies of transition metals' compounds (d⁰ and d¹⁰ halides and oxides, metallocenes and two carbonyls), ωB97M-V is off by a mean of 0.22 eV (2.3%), which passes the limit of 5% that was set beforehand, as do its trends. It had no case like this one, so this counts as unchecked.", "On 23 measured adiabatic ionisation energies of transition metals' compounds (small oxides, carbonyls, Cp compounds and three monofluorides), ωB97M-V is off by a mean of 0.22 eV (2.9%), which passes the limit of 5% that was set beforehand, as do its trends. It had no case like this one, so this counts as unchecked.", "On 36 measured adiabatic electron affinities of transition metals' compounds (mostly oxides and carbonyls, with only two halides), ωB97M-V is off by a mean of 0.20 eV (9.8%), which passes the limit of 12% that was set beforehand, as do its trends. It had no case like this one, so this counts as unchecked.", "On 14 measured vertical detachment energies (two thirds of them of metal halides' closed-shell anions), ωB97M-V is off by a mean of 0.13 eV (2.7%), but that is too few to judge. It gave no value for 1 more. Its mean signed error is -2.0%, and its largest is 0.22 eV. Its differences between related molecules are 17% off, and 5 of the 5 that are clearly not zero have the right sign. The other methods' mean errors are PBE0-D3(BJ) 11.1% on 14, r²SCAN-D4 15.0% on 14, B2GP-PLYP-D3(BJ) 5.4% on 14, CCSD(T) 1.2% on 14.", "On 16 measured thresholds of dissociative ionisation (of halomethanes, three hydrides and three carbonyls), ωB97M-V is off by a mean of 0.25 eV (2.1%), which passes the limit of 3% that was set beforehand, as do its trends. It had no case like this one, so this counts as unchecked.", "Vertical affinities and the other thresholds have no check of their own."], "check_of_the_search": "120 of these molecules, of up to 25 atoms, were drawn at random and calculated again from other starts, with twice the search. Of 63 main-group ones, 59 kept their ionisation energies and adiabatic affinity within 0.05 eV (about 0.5% of an ionisation energy), and in 1 a value changed by over 0.2 eV or only one search found the ion. Of 57 with a transition metal, 54 kept their ionisation energies and adiabatic affinity within 0.05 eV (about 0.5% of an ionisation energy), and in none a value changed by over 0.2 eV or only one search found the ion.", "check_in_a_second_code": "Psi4 1.11 repeated ωB97M-V's single points for 56 small molecules drawn at random, from its own first guess and with no search for the electronic state. Of 99 adiabatic ionisation energies and affinities, 88 agree within 0.02 eV (about 0.2% of an ionisation energy, or 1% of an affinity), and 9 differ by over 0.1 eV. In 8 of those Psi4's total energies are the higher, as they would be if it stopped in a higher state. The median difference is 0.3 meV. ", "doubts": ["Some of these results are doubtful; see the notes after them."], "ionisation": {"vertical_ionisation_energy": {"eV": {"ωB97M-V": 7.37, "PBE0-D3(BJ)": 7.33, "r²SCAN-D4": 7.3, "B2GP-PLYP-D3(BJ)": 7.27, "CCSD(T)": 7.35}, "agreement": "They agree on its sign, and span 0.10 eV (1% of ωB97M-V's).", "of_which_eV": {"spin–orbit": 0.0}}, "adiabatic_ionisation_energy": {"eV": {"ωB97M-V": 7.05, "PBE0-D3(BJ)": 6.96, "r²SCAN-D4": 6.93, "B2GP-PLYP-D3(BJ)": 6.91, "CCSD(T)": 7.02}, "agreement": "They agree on its sign, and span 0.14 eV (2% of ωB97M-V's).", "of_which_eV": {"zero-point": 0.03, "spin–orbit": 0.0}}, "the_ion's_relaxation_from_the_neutral's_structure_in_ωB97M-V_eV": -0.36, "the_orbital_that_is_emptied_in_ωB97M-V": {"percent_on": {"Zr 4d": 72, "Zr 5s": 21}, "rms_radius_Å": 1.6, "without_that_electron_it_is_a": "singlet"}}, "attachment": {"vertical_electron_affinity": {"eV": {"ωB97M-V": 1.2, "PBE0-D3(BJ)": 1.07, "r²SCAN-D4": 1.01, "B2GP-PLYP-D3(BJ)": 1.2, "CCSD(T)": 1.31}, "agreement": "They agree on its sign, and span 0.30 eV (25% of ωB97M-V's).", "of_which_eV": {"spin–orbit": 0.0}}, "adiabatic_electron_affinity": {"the_ion_is": "rearranged", "eV": {"ωB97M-V": 3.29, "PBE0-D3(BJ)": 3.21, "r²SCAN-D4": 3.26, "B2GP-PLYP-D3(BJ)": 3.42, "CCSD(T)": 3.46}, "agreement": "They agree on its sign, and span 0.25 eV (8% of ωB97M-V's).", "of_which_eV": {"zero-point": 0.02, "spin–orbit": 0.0}}, "anion's_vertical_detachment_energy": {"the_ion_is": "rearranged", "eV": {"ωB97M-V": 4.63, "PBE0-D3(BJ)": 4.54, "r²SCAN-D4": 4.5, "B2GP-PLYP-D3(BJ)": 4.7, "CCSD(T)": 4.77}, "agreement": "They agree on its sign, and span 0.27 eV (6% of ωB97M-V's).", "of_which_eV": {"spin–orbit": -0.02}}, "the_ion's_relaxation_from_the_neutral's_structure_in_ωB97M-V_eV": -2.08, "the_extra_electron's_orbital_in_the_relaxed_anion_in_ωB97M-V": {"percent_on": {"S 3p": 82, "Zr 4d": 16}, "rms_radius_Å": 1.5, "without_that_electron_it_is_a": "doublet"}, "notes": ["Zr(SH)3⁻ has 1 stretched or broken S–H bond (3.35 Å) and 1 new Zr–H contact at a bonding distance (1.89 Å).", "A spectrum is unlikely to show the adiabatic value, since that form is so unlike the neutral, and a barrier may lie between them.", "In the search's def2-SVP, the lowest form with the neutral's bonds is a triplet 2.2 eV higher, which may not be a minimum."]}, "breaking": {"a_threshold_is": "The least energy that an electron has to bring, for two parts at rest in their lowest forms. An ion can appear later than that, since no barrier or rate of breaking is calculated, and attachment happens only at the molecule's resonances, which aren't calculated either. A negative threshold means that the step gives out energy. To break a bond into neutrals or an ion pair, an electron usually has to excite the molecule first, which can take several eV more than the energy given. Only the breaks that are listed were calculated, and another, such as one within a ligand or the loss of H2 or HX, may need less.", "breaks": [{"parts": [{"species": "Zr(SH)2", "name": "bis(sulfanyl)zirconium", "spins": {"Zr(SH)2": "triplet", "Zr(SH)2⁺": "doublet", "Zr(SH)2⁻": "doublet"}, "in_ωB97M-V_eV": {"adiabatic ionisation energy": 6.79, "adiabatic electron affinity": 1.51}}, {"species": "SH", "name": "sulfanyl radical", "spins": {"SH": "doublet", "SH⁺": "triplet", "SH⁻": "singlet"}, "in_ωB97M-V_eV": {"adiabatic ionisation energy": 10.39, "adiabatic electron affinity": 2.27}}], "thresholds": [{"bond dissociation energy at 0 K": "Zr(SH)3 → Zr(SH)2 + SH", "eV": {"ωB97M-V": 4.0, "PBE0-D3(BJ)": 3.94, "r²SCAN-D4": 3.95, "B2GP-PLYP-D3(BJ)": 4.05, "CCSD(T)": 4.06}, "agreement": "They agree on its sign, and span 0.12 eV (3% of ωB97M-V's).", "of_which_eV": {"zero-point": -0.07, "spin–orbit": -0.03}}, {"dissociative ionisation": "e⁻ + Zr(SH)3 → Zr(SH)2⁺ + SH + 2 e⁻", "eV": {"ωB97M-V": 10.78, "PBE0-D3(BJ)": 10.74, "r²SCAN-D4": 10.74, "B2GP-PLYP-D3(BJ)": 10.8, "CCSD(T)": 10.86}, "agreement": "They agree on its sign, and span 0.12 eV (1% of ωB97M-V's).", "of_which_eV": {"zero-point": -0.06, "spin–orbit": -0.02}, "dissociation_energy_of_Zr(SH)3⁺_into_these_in_ωB97M-V_eV": 3.74}, {"dissociative ionisation": "e⁻ + Zr(SH)3 → Zr(SH)2 + SH⁺ + 2 e⁻", "eV": {"ωB97M-V": 14.39, "PBE0-D3(BJ)": 14.3, "r²SCAN-D4": 14.32, "B2GP-PLYP-D3(BJ)": 14.34, "CCSD(T)": 14.4}, "agreement": "They agree on its sign, and span 0.10 eV (1% of ωB97M-V's).", "of_which_eV": {"zero-point": -0.08, "spin–orbit": 0.0}, "dissociation_energy_of_Zr(SH)3⁺_into_these_in_ωB97M-V_eV": 7.34}, {"dissociative attachment": "e⁻ + Zr(SH)3 → Zr(SH)2⁻ + SH", "eV": {"ωB97M-V": 2.49, "PBE0-D3(BJ)": 2.68, "r²SCAN-D4": 2.72, "B2GP-PLYP-D3(BJ)": 2.62, "CCSD(T)": 2.48}, "agreement": "They agree on its sign, and span 0.24 eV (10% of ωB97M-V's).", "of_which_eV": {"zero-point": -0.09, "spin–orbit": -0.04}, "dissociation_energy_of_Zr(SH)3⁻_into_these_in_ωB97M-V_eV": 5.79}, {"dissociative attachment": "e⁻ + Zr(SH)3 → Zr(SH)2 + SH⁻", "eV": {"ωB97M-V": 1.73, "PBE0-D3(BJ)": 1.75, "r²SCAN-D4": 1.75, "B2GP-PLYP-D3(BJ)": 1.87, "CCSD(T)": 1.81}, "agreement": "They agree on its sign, and span 0.14 eV (8% of ωB97M-V's).", "of_which_eV": {"zero-point": -0.08, "spin–orbit": 0.0}, "dissociation_energy_of_Zr(SH)3⁻_into_these_in_ωB97M-V_eV": 5.03}, {"ion pair": "e⁻ + Zr(SH)3 → Zr(SH)2⁺ + SH⁻ + e⁻", "eV": {"ωB97M-V": 8.52, "PBE0-D3(BJ)": 8.55, "r²SCAN-D4": 8.53, "B2GP-PLYP-D3(BJ)": 8.62, "CCSD(T)": 8.61}, "agreement": "They agree on its sign, and span 0.10 eV (1% of ωB97M-V's).", "of_which_eV": {"zero-point": -0.06, "spin–orbit": 0.0}}]}], "notes": ["In ωB97M-V the lowest dissociative ionisation here is e⁻ + Zr(SH)3 → Zr(SH)2⁺ + SH + 2 e⁻, at 10.78 eV. It's the lowest in the other methods too.", "In ωB97M-V the lowest dissociative attachment here is e⁻ + Zr(SH)3 → Zr(SH)2 + SH⁻, at 1.73 eV. It's the lowest in the other methods too."]}, "structures": [{"species": "Zr(SH)3", "spin": "doublet", "⟨S²⟩_in_ωB97M-V": 0.75, "in_ωB97X-D3(BJ)": {"parts": [{"part": "Zr", "count": 1, "Hirshfeld_charge_e": 0.46, "Hirshfeld_spin": 0.93}, {"part": "SH", "count": 1, "distances_Å": {"Zr–S": 2.401}, "Hirshfeld_charge_e": -0.15, "Hirshfeld_spin": 0.04}, {"part": "SH", "count": 2, "distances_Å": {"Zr–S": 2.421}, "Hirshfeld_charge_e": -0.15, "Hirshfeld_spin": 0.01}], "angles_degrees": {"S–Zr–S": [119, 121]}, "zero_point_energy_eV": 0.694, "harmonic_wavenumbers_cm⁻¹": "53 72 81 134 163 193 298 353 390 447 497 517 2582 2698 2719", "atoms_Å": "Zr 0.000 0.000 0.000; S -1.640 1.433 -1.010; H -2.325 0.258 -0.952; S 0.224 -0.114 2.408; H 1.198 -1.026 2.225; S 1.688 -1.037 -1.397; H 1.185 -0.392 -2.465"}}, {"species": "Zr(SH)3⁺", "spin": "singlet", "spins_relaxed": ["singlet", "triplet"], "starts_relaxed": {"by the learned potential": 56, "by DFT": 10}, "in_ωB97X-D3(BJ)": {"parts": [{"part": "Zr", "count": 1, "Hirshfeld_charge_e": 0.86}, {"part": "SH", "count": 3, "distances_Å": {"Zr–S": 2.346}, "Hirshfeld_charge_e": 0.05}], "angles_degrees": {"S–Zr–S": [113]}, "zero_point_energy_eV": 0.726, "harmonic_wavenumbers_cm⁻¹": "69 102 103 159 250 251 378 421 422 445 521 522 2687 2687 2688", "atoms_Å": "Zr 0.000 0.000 0.000; S -1.488 1.643 -0.768; H -2.131 1.664 0.418; S 0.130 -0.080 2.341; H 1.414 -0.492 2.289; S 2.108 0.142 -1.021; H 1.595 0.843 -2.054"}}, {"species": "Zr(SH)3⁻", "spin": "singlet", "spins_relaxed": ["singlet", "triplet"], "starts_relaxed": {"by the learned potential": 56, "by DFT": 10}, "in_ωB97X-D3(BJ)": {"parts": [{"part": "Zr", "count": 1, "Hirshfeld_charge_e": 0.32}, {"part": "SH", "count": 1, "distances_Å": {"Zr–S": 2.233}, "Hirshfeld_charge_e": -0.77}, {"part": "SH", "count": 2, "distances_Å": {"Zr–S": 2.487}, "Hirshfeld_charge_e": -0.28}], "angles_degrees": {"S–Zr–S": [112, 113]}, "zero_point_energy_eV": 0.673, "harmonic_wavenumbers_cm⁻¹": "86 99 115 171 218 318 339 420 480 485 515 579 1581 2706 2744", "atoms_Å": "Zr 0.000 0.000 0.000; S -0.752 1.688 -1.253; H -1.350 -1.320 0.091; S 0.408 0.716 2.346; H 0.857 -0.520 2.629; S 1.985 -1.103 -1.035; H 1.821 -0.332 -2.121"}}], "notes_on_the_results": {"doubts": ["The singlet of Zr(SH)2 lies too close to its triplet to be sure of its spin."]}, "run_times": ["ωB97X-D3(BJ) relaxations of a neutral species, with its vibrations, and its single points in four functionals and with spin–orbit coupling, and its ions at that structure, its Hartree–Fock orbitals and its dipole in small fields, in PySCF, 3 runs (2 to 7 atoms): 40 to 899 s each on 4 vCPUs (AMD EPYC).", "CCSD(T) in a quadruple-zeta basis, in PySCF, 6 runs (7 atoms): 109 to 1,077 s each on 16 vCPUs (AMD EPYC, Intel Xeon).", "search over the ions' shapes, conformers and spins, with the learned potential OrbMol-v2, 2 runs (5 to 7 atoms): 25 to 61 s each on 4 vCPUs (AMD EPYC).", "ωB97X-D3(BJ) relaxations of a cation, with its vibrations, and its single points in four functionals and with spin–orbit coupling, in PySCF, 4 runs (2 to 7 atoms): 25 to 929 s each on 4 vCPUs (AMD EPYC).", "ωB97X-D3(BJ) relaxations of an anion, with its vibrations, and its single points in four functionals and with spin–orbit coupling, in PySCF, 3 runs (2 to 7 atoms): 28 to 1,190 s each on 4 vCPUs (AMD EPYC, Intel Xeon).", "search over shapes, conformers and spins, with the learned potential OrbMol-v2 (5 atoms): 34 s on 4 vCPUs (AMD EPYC).", "CCSD(T) in a quadruple-zeta basis, in PySCF, 3 runs (5 atoms): 138 to 992 s each on 8 vCPUs (AMD EPYC).", "CCSD(T) in a quadruple-zeta basis, in PySCF, 3 runs (2 atoms): 8 to 18 s each on 4 vCPUs (AMD EPYC)."]}